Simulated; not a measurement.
{"formula": "C16H14O10", "space_group": "P-1", "property": "refractive index and optical absorption", "method": {"name": "r²SCAN+rVV10 by independent particles, moved to HSE06's gap, without excitons, local fields, phonons or spin–orbit coupling", "program": "dft", "known_error": "In our tests on three crystals of molecules or rare-gas atoms the refractive index was 6 to 9% too high, partly because their relaxed cells are denser than the measured ones."}, "notes": ["Local fields, which are strong in a molecule or a molecular ion, would lower the index most along its bonds, and can halve the birefringence, though they hardly changed a carbonate's.", "The onsets rest on HSE06's gap, which is too narrow in such crystals, and leave out excitons, which lower a real edge and so take back much of that error, or reverse it. In our two tests, that gap lay 0.3 and 0.4 eV above the measured edge of absorption.", "Coordinates of k are in the reciprocal axes of the conventional cell.", "The remaining notes are on the crystal's structure and ground state.", "In a crystal of molecules, the gap in r²SCAN+rVV10 was typically 35 to 45% narrower than by G₀W₀ in our tests."], "caution": "The crystal's structure or ground state is in some doubt; see the notes after the results.", "structure": {"cell": {"a": 6.083, "b": 5.791, "c": 10.896, "alpha": 91.76, "beta": 92.79, "gamma": 112.65}, "sites": [["C", "2i", 0.0141, 0.1198, 0.1651], ["C", "2i", 0.037, 0.7387, 0.6265], ["C", "2i", 0.0476, 0.9247, 0.9618], ["C", "2i", 0.0768, 0.7411, 0.7625], ["C", "2i", 0.203, 0.8226, 0.0132], ["C", "2i", 0.2266, 0.633, 0.8162], ["C", "2i", 0.2886, 0.6781, 0.9417], ["C", "2i", 0.2991, 0.4545, 0.745], ["H", "2i", 0.1304, 0.0426, 0.2107], ["H", "2i", 0.1942, 0.311, 0.5047], ["H", "2i", 0.2574, 0.852, 0.1103], ["H", "2i", 0.267, 0.8172, 0.3872], ["H", "2i", 0.4014, 0.595, 0.9854], ["H", "2i", 0.4638, 0.6918, 0.2617], ["H", "2i", 0.5198, 1.0105, 0.3669], ["O", "2i", 0.1794, 0.3325, 0.6533], ["O", "2i", 0.2036, 0.7953, 0.5589], ["O", "2i", 0.1853, 0.3149, 0.4131], ["O", "2i", 0.3792, 0.8804, 0.3236], ["O", "2i", 0.4906, 0.4305, 0.7917]], "relaxed_in": "r²SCAN+rVV10", "starting_structure": "a measured one from the Crystallography Open Database"}, "values": {"refractive_index_at_long_wavelengths": 1.84, "electronic_permittivity": 3.38, "refractive_index_at_589_nm": 1.93, "refractive_index_at_589_nm_by_polarisation": {"at 51° from b": 1.56, "at 46° from c": 1.93, "at 48° from b": 2.23}, "birefringence_at_long_wavelengths": 0.528, "birefringence_at_589_nm": 0.674, "abbe_number": 11, "onset_of_direct_absorption_at_1_per_μm_eV": 3.62, "onset_above_band_gap_eV": 0.29, "onset_of_direct_absorption_at_10_per_μm_eV": 3.62, "direct_absorption_at_589_nm_per_μm": 0, "efficiency_of_an_ideal_solar_cell_0.5_μm_thick_by_direct_absorption_percent": 0.7}, "ground_state": {"method": "r²SCAN+rVV10", "program": "dft", "energy_above_hull_meV_per_atom": 139, "magnetic_order": "none"}, "notes_on_the_results": {"notes": ["Every transition is moved up by 0.67 eV, which makes the least direct gap 3.62 eV, as in HSE06. The band gap in HSE06 is 3.34 eV, and without phonons nothing is absorbed between the two.", "The transition across r²SCAN+rVV10's least direct gap, at the zone-boundary point k = (0.5, −0.5, 0), is allowed: its Kane energy 2|p|²/m is 1.44 eV, as a mean over polarisations.", "Some polarisation reaches 1 per μm at 3.62 eV, and at 4.18 eV all of them do, a spread of 0.56 eV. The first polarisation lies at 38° from a and the last at 20° from b, 58° apart.", "Up to 11 eV, the mean ε₂, smoothed by 0.1 eV, has peaks of 6.7 at 3.8 eV, 2.6 at 5.0 eV, 1.9 at 6.3 eV and 1.6 at 8.5 eV.", "The remaining notes are on the crystal's structure and ground state.", "The crystal's relaxation moved far from the starting structure.", "Its volume ends 9% smaller and its cell's b ends 13% shorter than in the measured structure from which it began. The calculation leaves out thermal and zero-point expansion."]}, "run_times": {"this_property": ["HSE06 single point with band energies (40 atoms, 32 k-points, bands at 6 k-points): 23 s on 16 vCPUs (AMD EPYC).", "r²SCAN+rVV10 single point with independent-particle optics (40 atoms, 60 k-points, 160 bands, k·p interpolation between the k-points): 31 s on 16 vCPUs (AMD EPYC).", "r²SCAN+rVV10 single point with independent-particle optics (40 atoms, 60 k-points, 1 k-point for the optics, 55 empty bands): 23 s on 16 vCPUs (AMD EPYC).", "Together these used 21 vCPU-minutes."]}}